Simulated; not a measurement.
{"formula": "Hf3Co2Au", "space_group": "P4/mmm", "property": "altermagnetism and spin splitting", "method": {"name": "r²SCAN", "program": "dft", "known_error": "Its classing of a given order agreed with a second analysis for all 137 antiferromagnets in our tests, so it is as sure as the calculated order and structure."}, "notes": ["The values leave out spin–orbit coupling.", "The remaining notes are on the crystal's structure and ground state.", "r²SCAN puts the magnetic metals Cr, Fe and Co too low in energy beside many of their compounds, so one that has been made can seem unstable, most of all where that element is among its competing phases.", "r²SCAN can give a metal moments that are too large, or that the real one lacks, and can choose the wrong order."], "caution": "The crystal's structure or ground state is in some doubt; see the notes after the results.", "structure": {"cell": {"a": 3.188, "c": 10.085}, "sites": [["Hf", "1a", 0, 0, 0], ["Hf", "2g", 0, 0, 0.3127], ["Co", "2h", 0.5, 0.5, 0.1564], ["Au", "1d", 0.5, 0.5, 0.5]], "relaxed_in": "r²SCAN", "starting_structure": "a calculated one from the Alexandria database"}, "values": {"is_altermagnet": false, "largest_spin_moment_within_a_sphere_μB": 1.52}, "ground_state": {"method": "r²SCAN", "program": "dft", "energy_above_hull_meV_per_atom": 59, "magnetic_order": "antiferromagnetic", "kind_of_order_is_decided_in_this_method": false}, "notes_on_the_results": {"notes": ["In the calculated order, spins are parallel out to 6.38 Å, and opposed in all of the Co–Co pairs at 6.93 Å and in none at 7.12 Å. The real crystal's pattern can be another.", "It isn't an altermagnet, since a translation takes one spin's atoms to the other's, which makes the two spins' bands the same at every k-point. None of the orders that were searched is one.", "The remaining notes are on the crystal's structure and ground state.", "The magnetic order is undecided, since the lowest states are too close to rank with confidence."]}}